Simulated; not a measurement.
{"formula": "SbPF6", "space_group": "Pm", "property": "spin–orbit splittings at the band edges", "method": {"name": "r²SCAN with spin–orbit coupling", "program": "dft", "known_error": "In our tests on 11 semiconductors with no atom heavier than tellurium, r²SCAN's split-off energies were typically 5% under the measured ones (in Carrier and Wei, arXiv:cond-mat/0403409), while its gaps are usually too narrow, and its spin splittings have had only one test against measurement (Sakano et al., arXiv:1205.3005)."}, "notes": ["The bands, and so the gap, were made self-consistent with spin–orbit coupling, with no atom moved.", "The ground state's gap with the coupling is from another run, whose band edges were sought in another way.", "Coordinates of k are in the reciprocal axes of the conventional cell.", "The remaining notes are on the crystal's structure and ground state.", "The gap of a halide in r²SCAN+rVV10 is typically 25 to 35% too narrow, by our tests."], "caution": "The crystal's structure or ground state is in some doubt; see the notes after the results.", "values": {"r²SCAN_gap_without_the_coupling_eV": 5.14, "r²SCAN_gap_with_the_coupling_eV": 5.09, "valence_top_at": "near k = (0.5, 0.33, −0.5)", "conduction_bottom_at": "near k = (0.12, 0.5, −0.43)", "valence_spin_splitting_meV": 4, "valence_spin_splitting_coefficient_α_eV_Å": "under 0.05", "conduction_spin_splitting_meV": 150}, "structure": {"cell": {"a": 4.428, "b": 7.92, "c": 4.208, "beta": 118.69}, "sites": [["Sb", "1a", 0, 0, 0], ["P", "1b", 0.4557, 0.5, 0.4587], ["F", "1a", 0.8952, 0, 0.4393], ["F", "1b", 0.794, 0.5, 0.4208], ["F", "2c", 0.2662, 0.3523, 0.1765], ["F", "2c", 0.6457, 0.1684, 0.8151]], "relaxed_in": "r²SCAN+rVV10", "starting_structure": "a calculated one from the Open Quantum Materials Database"}, "ground_state": {"method": "r²SCAN+rVV10", "program": "dft", "energy_above_hull_meV_per_atom": 54, "magnetic_order": "none"}, "notes_on_the_results": {"notes": ["Without the coupling, neither edge is a threefold level that lies clear of the other bands, so no split-off energy is given.", "Spins at the valence edge: the band's two branches lie 4.4 meV apart. The edge lies 0.132 Å⁻¹ from the zone-boundary point k = (0.5, 0.5, −0.5), where time reversal makes them meet, and 1.9 meV higher than the band there. Near that point they have no splitting that is linear in k, or one with a coefficient under 0.05 eV Å. The fit gives about 0.021, which is too small to be resolved here.", "Spins at the conduction edge: the band's two branches lie 151 meV apart, with their spins along [0 1 0]. The edge is a valley away from the k-points at which time reversal makes them meet, so it has no linear coefficient. Of such points the band comes nearest to the edge at Γ, 19 meV higher, near which its branches part by 2αk, with α of 0.18 eV Å along [0 1 0] and next to nothing across it.", "The remaining notes are on the crystal's structure and ground state.", "The crystal's relaxation moved far from the starting structure."]}, "run_times": {"this_property": ["r²SCAN single point, 2 runs (8 atoms): 8 s (81 k-points) and 16 s (320 k-points) on 4 vCPUs (AMD EPYC).", "r²SCAN single point with band energies, 3 runs (8 atoms, 81 k-points): from 8 s (bands at 10 k-points) to 19 s (bands at 174 k-points) on 4 vCPUs (AMD EPYC), summing to 36 s.", "r²SCAN+SOC single point with band energies (8 atoms, 81 k-points, with a search for the band edges over many further k-points): 20 s on 16 vCPUs (AMD EPYC).", "Together these used 9.3 vCPU-minutes."]}}